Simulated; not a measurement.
{"film": "amorphous Ta₃N₅", "gas": "O₂", "method": "Plane-wave PAW DFT in VASP 6.6.1, at Γ, in fixed periodic cells with one neutral molecule or atom of the gas. The learned potential PET-MAD-S 1.6, with D3, proposed the sites and paths, and chose the optimiser's steps. It knows no spin, so it was shown N₂ in place of O₂. The search can therefore miss places where O₂ takes an electron from the film or reacts with it. Any structure here was then relaxed on r²SCAN+rVV10's own forces, with a cutoff of 400 eV and VASP's standard PAW datasets for most non-metals. Those settings also gave the vibrations, and leave multiple bonds such as N₂'s about 1% too long. Energies are single points at those structures, with more accurate datasets and a cutoff of 600 eV, in r²SCAN+rVV10, rev-vdW-DF2, PBE0-D3(BJ) and r²SCAN. The last lacks long-range dispersion, and any of them may prefer another site or path than the first's. O₂ is held in its triplet. Energies have no zero-point or thermal term, unless they say so.", "cells": "The film is modelled by 5 periodic cells, with no surface, which were chosen from 8 for a low energy and a wide gap. They were quenched from the melt, with springs to keep hot anions from pairing: 3 by the learned potential NEP89, under 1 GPa, at a median of about 40 K/ps and 2 by the learned potential PET-MAD-S 1.6 at a median of about 300 K/ps. The learned potential PET-MAD-S 1.6 then annealed each briefly and kept whichever of 230 or more local disturbances lowered it, and r²SCAN+rVV10 relaxed it to zero stress. This case tried 5 of them, with their atoms relaxed again in VASP.", "check_against_measurements": "This case has no verdict of its own. r²SCAN+rVV10's medians, with zero-point energy, were compared with measurements by marks that were set beforehand. For He, Ne, H₂, O₂, Ar and N₂ in plain, melt-quenched amorphous SiO₂ they're 0.07 eV from silica glass's heats of solution on average, and five bind too strongly. That passes the mark of 0.1 eV, but is 64% of their mean size, so it shows little more than that they're small. SiO₂ of ordinary density that was built by bond switching does the same.", "known_errors": "These are in r²SCAN+rVV10, with percentages of the values' mean size. A case's cells scatter by 0.12 eV (33%) on average, as a standard deviation, so a median of five is itself rough. In cells of 22 films, nearly all of light elements, eight k-points, relaxing at the final settings, or single points in a second code (our DFT code) each moved the value by at most 0.006 eV (under 2%) on average, as did eight copies of the cell with one molecule, in the learned potential. A harder search from another seed found a site more than 0.05 eV lower in 1 of 30 cells, by 0.38 eV (57% of that one).", "film_alone": {"atoms_in_a_cell": {"N": 70, "Ta": 42}, "density_g_per_cm3": 10.25, "median_gap_at_Γ_eV": {"r²SCAN+rVV10": 1.62, "rev-vdW-DF2": 1.36, "PBE0-D3(BJ)": 3.0, "r²SCAN": 1.63}}, "definitions": "A cell's energy of solution is that of moving one molecule or atom from the vacuum to the lowest site found in that cell, and is negative where it binds. The gas has to stay whole, with no new covalent bond, though it may bind to a metal's ion, and H₂O, NH₃, HF and H₂ to any cation. The potential relaxed it from dozens of starts in each cell, and r²SCAN+rVV10 from the lowest few of those. A real film also has rare sites that cells so small lack, which could hold the first of a gas more tightly. The gas's vibrations are harmonic, with the film held. One whose force constant is negative or under 0.05 eV/Å² is listed as soft, and is raised to that wherever it's used. The film's strain energy is that of its atoms as they stand, with the gas taken away, minus the relaxed film's. Two of the film's atoms count as bonded up to 0.33 Å beyond their covalent radii's sum, but not a metal to a metal, Si or Ge, nor two cations that only share an edge. A bond is listed as broken or made only if their distance also changes by more than 0.5 Å.", "cells_with_a_value": 5, "doubts": ["Some of these results are doubtful; see the notes after them."], "free_gas_in_r²SCAN+rVV10": {"bonds_Å": [1.224], "wavenumbers_per_cm": [1640]}, "median_energy_of_solution_eV": {"r²SCAN+rVV10": 0.56, "rev-vdW-DF2": 0.4, "PBE0-D3(BJ)": 1.01, "r²SCAN": 0.97}, "methods_with_dispersion_agree": {"on_the_sign": true, "spread_eV": 0.61, "as_a_percent_of_r²SCAN+rVV10's": 109}, "r²SCAN+rVV10's_median_with_the_gas's_zero-point_energy_eV": 0.61, "by_cell": {"cell 1": {"energy_above_the_free_gas_eV": {"r²SCAN+rVV10": 0.68, "rev-vdW-DF2": 0.64, "PBE0-D3(BJ)": 1.18, "r²SCAN": 1.07}, "r²SCAN+rVV10": {"zero-point_energy_above_the_free_gas's_eV": 0.06, "gas's_wavenumbers_per_cm": [190, 200, 260, 300, 410, 1220], "gas's_bonds_Å": [1.28], "nearest_contacts_Å": "O···Ta 2.28, O···N 2.42, O···N 2.54, O···N 2.55, O···N 2.60, O···N 2.62", "gas's_Bader_charge": -0.5, "gas's_share_of_its_free_spin": 0.67, "from_its_centre_to_the_untouched_film's_nearest_atom_Å": 2.27, "film's_largest_move_Å": "N 0.26", "film's_strain_energy_eV": 0.56, "film's_bonds_changed": "none", "gas's_atoms_from_its_centre_Å": "O -0.08 -0.50 0.39; O 0.08 0.50 -0.39", "film's_atoms_within_4_Å_of_that_centre": "N 2.30 0.65 0.82; Ta 2.13 1.03 -1.24; N -1.74 1.82 0.96; N -1.81 -0.37 -1.98; N -0.32 -2.30 -1.46; N -2.34 -1.00 1.09; N 2.47 -1.09 -1.17; Ta -2.12 -1.99 -0.68; N 0.72 0.73 -2.92; Ta -0.95 2.94 -0.27; N 1.19 2.75 -0.84; Ta -0.20 -1.05 -3.08; Ta 3.01 -1.16 0.78; N -0.93 -3.10 1.16; N 1.87 -2.74 1.11; Ta -2.89 0.69 1.93; Ta 1.48 -3.00 -1.26; N -1.42 2.57 -2.25; N -0.32 -1.35 3.51; Ta 2.67 2.55 1.22"}}, "cell 2": {"energy_above_the_free_gas_eV": {"r²SCAN+rVV10": 0.56, "rev-vdW-DF2": 0.4, "PBE0-D3(BJ)": 1.01, "r²SCAN": 0.97}, "r²SCAN+rVV10": {"zero-point_energy_above_the_free_gas's_eV": 0.05, "gas's_wavenumbers_per_cm": [130, 190, 220, 240, 340, 1350], "gas's_bonds_Å": [1.25], "nearest_contacts_Å": "O···Ta 2.36, O···N 2.45, O···N 2.55, O···N 2.56, O···N 2.59, O···N 2.70", "gas's_Bader_charge": -0.31, "gas's_share_of_its_free_spin": 0.8, "from_its_centre_to_the_untouched_film's_nearest_atom_Å": 2.54, "film's_largest_move_Å": "N 0.41", "film's_strain_energy_eV": 0.37, "film's_bonds_changed": {"made": {"Ta–N": 1}}, "gas's_atoms_from_its_centre_Å": "O 0.02 -0.19 0.60; O -0.02 0.19 -0.60", "film's_atoms_within_4_Å_of_that_centre": "N -2.64 0.25 0.26; N -0.14 2.65 0.17; N -1.11 -2.51 -0.20; Ta -0.49 2.24 -1.66; N 2.23 -1.30 1.22; N 1.11 1.04 2.56; N 1.35 -2.01 -1.76; N 0.87 0.98 -2.74; Ta -2.41 -1.62 1.21; Ta 0.81 -3.15 -0.28; N -1.47 -0.96 -2.78; N 2.92 1.51 0.39; Ta 0.61 -0.88 -3.17; N -1.79 -0.63 2.77; Ta 0.20 2.70 2.19; Ta -3.11 0.01 -1.58; Ta 2.98 0.47 2.14; N -2.20 1.51 -2.65; N -1.67 2.10 2.84; N 0.79 -1.19 3.64; Ta -2.06 -2.75 -1.97"}}, "cell 3": {"energy_above_the_free_gas_eV": {"r²SCAN+rVV10": -0.04, "rev-vdW-DF2": -0.17, "PBE0-D3(BJ)": 0.51, "r²SCAN": 0.36}, "r²SCAN+rVV10": {"zero-point_energy_above_the_free_gas's_eV": 0.06, "gas's_wavenumbers_per_cm": [160, 210, 320, 370, 590, 1030], "gas's_bonds_Å": [1.343], "nearest_contacts_Å": "O···Ta 2.23, O···Ta 2.24, O···N 2.31, O···Ta 2.32, O···N 2.50, O···N 2.53", "gas's_Bader_charge": -0.85, "gas's_share_of_its_free_spin": 0.41, "from_its_centre_to_the_untouched_film's_nearest_atom_Å": 2.32, "film's_largest_move_Å": "N 0.65", "film's_strain_energy_eV": 1.61, "film's_bonds_changed": {"made": {"Ta–N": 1}}, "gas's_atoms_from_its_centre_Å": "O 0.30 -0.53 0.29; O -0.30 0.53 -0.29", "film's_atoms_within_4_Å_of_that_centre": "N -1.51 0.41 1.93; N 2.18 0.84 -1.21; Ta -0.57 -1.43 2.15; Ta 0.44 1.72 -2.03; Ta -2.24 1.56 0.44; N 0.85 -0.09 2.82; N -1.58 1.97 -1.56; N -0.43 -0.01 -3.04; N 0.03 -2.92 0.95; N 1.37 -1.88 -2.09; N -0.64 2.82 1.21; Ta -0.05 1.63 2.78; N -3.22 0.13 -0.59; N -1.80 -1.83 -2.11; Ta -2.41 0.05 -2.38; Ta 2.94 -0.80 -1.74; Ta 1.27 -3.34 -0.69; N 1.46 3.21 -0.89; N 2.92 -2.23 -0.10; Ta -0.17 -2.18 -3.28"}}, "cell 4": {"energy_above_the_free_gas_eV": {"r²SCAN+rVV10": 0.67, "rev-vdW-DF2": 0.52, "PBE0-D3(BJ)": 1.29, "r²SCAN": 1.08}, "r²SCAN+rVV10": {"zero-point_energy_above_the_free_gas's_eV": 0.06, "gas's_wavenumbers_per_cm": [230, 250, 280, 350, 480, 950], "gas's_bonds_Å": [1.372], "nearest_contacts_Å": "O···N 2.27, O···Ta 2.28, O···Ta 2.33, O···Ta 2.42, O···N 2.42, O···N 2.59", "gas's_Bader_charge": -0.96, "gas's_share_of_its_free_spin": 0.35, "from_its_centre_to_the_untouched_film's_nearest_atom_Å": 1.89, "film's_largest_move_Å": "N 1.18", "film's_strain_energy_eV": 1.76, "part_of_that_which_stays_once_the_film_is_relaxed_without_the_gas_eV": 0.32, "film's_bonds_changed": {"broken": {"Ta–N": 11}, "made": {"Ta–N": 11}}, "gas's_atoms_from_its_centre_Å": "O -0.42 0.29 0.45; O 0.42 -0.29 -0.46", "film's_atoms_within_4_Å_of_that_centre": "N 1.92 1.33 0.08; Ta -0.42 -0.99 2.33; N -1.81 -0.15 -1.96; N 1.49 -1.33 1.78; Ta -1.96 1.70 -0.77; N -1.28 -2.21 0.95; Ta 0.01 -0.68 -2.72; Ta 2.95 -0.33 0.59; N 1.03 -2.19 -1.84; N -3.01 0.21 0.35; N -0.33 2.77 -1.38; Ta -2.70 -1.63 -0.41; N 1.42 0.73 -2.87; N -1.63 0.46 2.89; Ta 1.59 2.55 1.66; N -1.82 2.74 1.00; N 2.68 0.84 2.40; Ta 2.70 1.97 -1.59; Ta 0.02 -3.64 -1.00; N 0.35 2.16 3.17; N -1.90 -2.95 -1.84"}}, "cell 5": {"energy_above_the_free_gas_eV": {"r²SCAN+rVV10": -0.25, "rev-vdW-DF2": -0.18, "PBE0-D3(BJ)": -0.05, "r²SCAN": 0.12}, "r²SCAN+rVV10": {"zero-point_energy_above_the_free_gas's_eV": 0.04, "gas's_wavenumbers_per_cm": [90, 120, 140, 160, 220, 1500], "gas's_bonds_Å": [1.234], "nearest_contacts_Å": "O···N 2.73, O···Ta 2.76, O···N 2.78, O···N 2.79, O···N 2.81, O···N 2.93", "gas's_Bader_charge": -0.15, "gas's_share_of_its_free_spin": 0.92, "from_its_centre_to_the_untouched_film's_nearest_atom_Å": 2.7, "film's_largest_move_Å": "N 0.09", "film's_strain_energy_eV": 0.05, "film's_bonds_changed": "none", "gas's_atoms_from_its_centre_Å": "O -0.37 -0.49 0.09; O 0.37 0.49 -0.09", "film's_atoms_within_4_Å_of_that_centre": "N -1.75 0.60 -2.06; N -2.52 1.41 0.68; N 1.80 -0.44 -2.33; N 1.81 -0.70 2.37; Ta -3.03 -0.11 -0.52; N -0.13 -3.03 1.05; N 1.10 2.52 1.67; N -1.41 -0.59 2.92; Ta 2.57 1.19 1.72; Ta -0.01 -1.90 2.80; N 3.37 0.42 0.11; N -0.86 3.23 -0.65; N -3.43 -1.00 1.17; N 1.41 -3.14 -1.60; Ta 3.41 0.41 -1.79; Ta -2.95 0.77 2.47; Ta -1.75 2.62 -2.37"}}}, "notes_on_the_results": {"doubts": ["The gas broke up or bonded to the film in r²SCAN+rVV10's runs at 3 of 10 sites. Those runs are left out. Many starts force it into tight places, so that share isn't a likelihood. Such a reaction could hold it more tightly, or carry it through in another form.", "At cell 1's lowest site, the gas has taken 0.5 of an electron, so it's partly an ion, which semilocal functionals tend to favour.", "At cell 1's lowest site, some of the gas's spin has passed to the film.", "At cell 2's lowest site, the gas has taken 0.3 of an electron, so it's partly an ion, which semilocal functionals tend to favour.", "At cell 2's lowest site, some of the gas's spin has passed to the film.", "At cell 3's lowest site, the gas has taken 0.8 of an electron, so it's partly an ion, which semilocal functionals tend to favour.", "At cell 3's lowest site, some of the gas's spin has passed to the film.", "At cell 4's lowest site, the gas has taken 1.0 of an electron, so it's partly an ion, which semilocal functionals tend to favour.", "At cell 4's lowest site, some of the gas's spin has passed to the film."]}, "run_times": ["r²SCAN+rVV10 relaxation and vibrations of the free gas, in VASP (2 atoms): 442 s on 16 vCPUs (AMD EPYC).", "single points in r²SCAN+rVV10, then rev-vdW-DF2, then r²SCAN, then PBE0-D3(BJ), in VASP, 11 runs (2 to 114 atoms): 340 to 24,279 s each on 16 vCPUs (AMD EPYC, Intel Xeon).", "r²SCAN+rVV10 relaxation of the film alone, in VASP, 8 runs (112 atoms): 568 to 14,136 s each on 16 vCPUs (AMD EPYC, Intel Xeon).", "the search for sites and paths with the learned potential PET-MAD-S 1.6, 5 runs (114 atoms): 947 to 3,515 s each on 16 vCPUs (AMD EPYC, Intel Xeon).", "r²SCAN+rVV10 relaxation of the gas at a site, in VASP, 10 runs (114 atoms): 1,507 to 6,941 s each on 16 vCPUs (AMD EPYC, Intel Xeon).", "single points in r²SCAN+rVV10, in VASP, 5 runs (112 atoms): 797 to 1,909 s each on 16 vCPUs (AMD EPYC, Intel Xeon).", "r²SCAN+rVV10 vibrations of the gas in the held film, in VASP, 5 runs (114 atoms): 3,024 to 3,746 s each on 16 vCPUs (AMD EPYC, Intel Xeon)."]}